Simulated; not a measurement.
{"formula": "TaPdGa", "space_group": "I4mm", "property": "orbital make-up of the electronic states", "method": {"name": "r²SCAN, with Löwdin's projections of the states", "program": "our DFT code", "known_error": "In our tests on 61 crystals, our DFT code and VASP agreed within 0.05 eV on a centre and 1 point on a share nine times in ten, but another choice of orbitals often changes a share by 10 to 60% of itself, and typically moves a centre by 0.1 eV, or by 0.3 for an early metal's d and 0.7 for a metal's p."}, "notes": ["Our DFT code projects the states on free atoms' orbitals, made orthogonal by Löwdin's method, and our own script averages over energy, so counts and shares are approximate.", "A shell's centre is the mean energy of the middle 80% of its filled states, over all its element's atoms, and its marks are the means around their 10% and 90% points. Its count includes its share of the bonds, so a formally empty shell has one too.", "Energies are from the Fermi level, and states are counted down to −12 eV, or −17 for Ta 5d, Ga 4s and Ga 4p. A shell may have gaps between its marks, so its centre is a mean and needn't be a level. Weight in a distant band can pull a mark far out, and the centre too.", "Densities of states are of both spins, and are converged to about 5%, except beside narrow peaks and in dips. Those at the Fermi level are averaged over about 0.1 eV, so beside a steep edge they take in its tail.", "The rest of the states lies in shells that aren't named, such as most elements' outer s, or in no orbital, as between the atoms. Most metals' empty p shells aren't projected on, so their neighbours' counts and shares take in part of that weight.", "These states are calculated without spin–orbit coupling, which would split Ta 5d."], "structure": {"cell": {"a": 2.9, "c": 11.016}, "sites": [["Ta", "2a", 0, 0, 0], ["Pd", "2a", 0, 0, 0.3185], ["Ga", "2a", 0, 0, 0.6699]], "relaxed_in": "r²SCAN", "starting_structure": "a calculated one from the Alexandria database"}, "values": {"filled_shells": {"Ta 5d": {"electrons_per_atom": 4.0, "centre_eV": -2.51, "lower_mark_eV": -5.6, "upper_mark_eV": -0.6}, "Pd 4d": {"electrons_per_atom": 9.2, "centre_eV": -3.9, "lower_mark_eV": -5.5, "upper_mark_eV": -2.0}, "Ga 4s": {"electrons_per_atom": 1.0, "centre_eV": -7.67, "lower_mark_eV": -10.3, "upper_mark_eV": -3.2}, "Ga 4p": {"electrons_per_atom": 2.3, "centre_eV": -4.18, "lower_mark_eV": -8.3, "upper_mark_eV": -1.3}}, "states_at_the_fermi_level_per_eV_per_atom": 0.37, "mean_states_per_eV_per_atom_in_ranges_from_the_fermi_level": {"−1.5 to 0 eV": 0.57, "−0.3 to 0 eV": 0.39, "0 to 0.3 eV": 0.35, "0 to 1.5 eV": 0.43}, "shares_at_the_fermi_level_percent": {"Ta 5d": 47, "Pd 4d": 27, "Ga 4p": 12, "Ga 4s": 3, "the rest": 11}, "states_at_the_fermi_level_per_eV_per_atom_of_its_element": {"Ta 5d": 0.52, "Pd 4d": 0.31, "Ga 4s": 0.036, "Ga 4p": 0.13}}, "ground_state": {"method": "r²SCAN", "program": "our DFT code", "energy_above_hull_meV_per_atom": 74, "magnetic_order": "none"}, "notes_on_the_results": {"notes": ["Within 1.5 eV of the Fermi level the density of states, per eV and atom and averaged over about 0.1 eV, is highest (1.01) at −1.30 eV. It stays above half of that from −1.58 to −0.78 eV, which reaches beyond those 1.5 eV. Within 1.5 eV of the Fermi level it is lowest (0.28) at −0.40 eV."]}, "run_times": {"this_property": ["Our DFT code, r²SCAN single point with density of states (3 atoms, 13×13×13 k-mesh, 23×23×23 k-mesh for the density of states): 39 s on 4 vCPUs (AMD EPYC)."]}}